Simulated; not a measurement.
{"formula": "WRu7", "space_group": "P-6m2", "property": "orbital make-up of the electronic states", "method": {"name": "r²SCAN, with Löwdin's projections of the states", "program": "our DFT code", "known_error": "In our tests on 61 crystals, our DFT code and VASP agreed within 0.05 eV on a centre and 1 point on a share nine times in ten, but another choice of orbitals often changes a share by 10 to 60% of itself, and typically moves a centre by 0.1 eV, or by 0.3 for an early metal's d and 0.7 for a metal's p."}, "notes": ["Our DFT code projects the states on free atoms' orbitals, made orthogonal by Löwdin's method, and our own script averages over energy, so counts and shares are approximate.", "A shell's centre is the mean energy of the middle 80% of its filled states, over all its element's atoms, and its marks are the means around their 10% and 90% points. Its count includes its share of the bonds, so a formally empty shell has one too.", "Energies are from the Fermi level, and states are counted down to −12 eV, or −17 for W 5d. A shell may have gaps between its marks, so its centre is a mean and needn't be a level. Weight in a distant band can pull a mark far out, and the centre too.", "Densities of states are of both spins, and are converged to about 5%, except beside narrow peaks and in dips. Those at the Fermi level are averaged over about 0.1 eV, so beside a steep edge they take in its tail.", "The rest of the states lies in shells that aren't named, such as most elements' outer s, or in no orbital, as between the atoms. Most metals' empty p shells aren't projected on, so their neighbours' counts and shares take in part of that weight.", "These states are calculated without spin–orbit coupling, which would split W 5d."], "values": {"filled_shells": {"W 5d": {"electrons_per_atom": 4.8, "centre_eV": -3.04, "lower_mark_eV": -5.6, "upper_mark_eV": -0.7}, "Ru 4d": {"electrons_per_atom": 7.2, "centre_eV": -3.05, "lower_mark_eV": -5.5, "upper_mark_eV": -0.8}}, "states_at_the_fermi_level_per_eV_per_atom": 0.76, "mean_states_per_eV_per_atom_in_ranges_from_the_fermi_level": {"−1.5 to 0 eV": 1.12, "−0.3 to 0 eV": 0.88, "0 to 0.3 eV": 0.57, "0 to 1.5 eV": 0.78}, "shares_at_the_fermi_level_percent": {"Ru 4d": 86, "W 5d": 5, "the rest": 9}, "states_at_the_fermi_level_per_eV_per_atom_of_its_element": {"W 5d": 0.3, "Ru 4d": 0.74}}, "structure": {"cell": {"a": 5.44, "c": 4.299}, "sites": [["W", "1a", 0, 0, 0], ["Ru", "1d", "1/3", "2/3", 0.5], ["Ru", "3j", 0.4966, 0.5034, 0], ["Ru", "3k", 0.8309, 0.1691, 0.5]], "relaxed_in": "r²SCAN", "starting_structure": "an ordered model of a disordered alloy, made by putting other elements into a structure from the Materials Project or the Crystallography Open Database and relaxing it with the learned potential PET-OMat"}, "ground_state": {"method": "r²SCAN", "program": "our DFT code", "energy_above_hull_meV_per_atom": 0, "magnetic_order": "none"}, "notes_on_the_results": {"notes": ["Within 1.5 eV of the Fermi level the density of states, per eV and atom and averaged over about 0.1 eV, is highest (1.45) at −1.40 eV. Within 1.5 eV of the Fermi level it is lowest (0.52) at +0.20 eV."]}, "run_times": {"this_property": ["Our DFT code, r²SCAN single point with density of states (8 atoms, 8×8×8 k-mesh, 2,940-point k-mesh for the density of states): 76 s on 4 vCPUs (AMD EPYC)."]}}